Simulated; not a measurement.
{"formula": "Sr3ZnRhO6", "space_group": "R-3c", "property": "Bader charges", "method": {"name": "r²SCAN, with Bader's analysis of the density", "program": "our DFT code", "known_error": "In our tests on over 100 crystals, our DFT code's and VASP's mean charges of an element differed by 0.01 e in the median, and by about 0.3 e at most, in perchlorates, where our DFT code's match a calculation with all the electrons."}, "notes": ["A Bader charge is not an oxidation state: in a salt it's usually smaller, and in an alloy it also counts how the atoms share the space.", "Our own script averages the atoms' charges, and gives any maximum of the density on a bond between two like atoms of a non-metal or metalloid to those atoms.", "Electrons between the atoms, as in an electride, count as an atom's unless the density has a maximum there.", "The remaining notes are on the crystal's structure and ground state.", "Without a U, r²SCAN can turn an insulating oxide or halide with moments into a metal.", "r²SCAN can give a metal moments that are too large, or that the real one lacks, and can choose the wrong order."], "caution": "The crystal's structure or ground state is in some doubt; see the notes after the results.", "values": {"mean_charges_e": {"Sr": 1.59, "Zn": 1.27, "Rh": 1.49, "O": -1.25}, "mean_basin_volumes_Å3": {"Sr": 15.9, "Zn": 10.6, "Rh": 10.4, "O": 13.2}}, "structure": {"cell": {"a": 9.604, "c": 11.096}, "sites": [["Sr", "18e", 0.3652, 0, 0.25], ["Zn", "6a", 0, 0, 0.25], ["Rh", "6b", 0, 0, 0], ["O", "36f", 0.0202, 0.1724, 0.3873]], "relaxed_in": "r²SCAN", "starting_structure": "a measured one from the Crystallography Open Database"}, "ground_state": {"method": "r²SCAN", "program": "our DFT code", "energy_above_hull_meV_per_atom": 0, "magnetic_order": "ferromagnetic"}, "notes_on_the_results": {"notes": ["The remaining notes are on the crystal's structure and ground state.", "The Rh ions lie on a symmetry axis and, by a rough count from the net moment, may have their d level partly filled. Uniform strains that split it led to no clearly lower state, but no run started from a Jahn–Teller distortion that alternates from ion to ion. So r²SCAN could have missed a gap that needs such a distortion, or an order of the orbitals or charges.", "The ground state's Fermi level lies about 0.3 eV below a gap of about 2.6 eV, with 2 holes between them for every 22 atoms.", "The ground state leaves out spin–orbit coupling, which is strong on Rh, and can change or remove the moments, and with them the order and any gap."]}, "run_times": {"this_property": ["Our DFT code, r²SCAN single point with Bader charges (22 atoms, 500 k-points, spin-polarised): 47 s on 16 vCPUs (AMD EPYC)."]}}